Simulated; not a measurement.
{"title": "Selective deposition: a molecule's loss from a full layer of EtOH [ethanol] on amorphous HfO₂ with 6.7 OH per nm², by H₂O [water]", "notation": "A star marks what is bound to the surface. Where an atom or a bond is called the face's, it may be the layer's.", "scope": "Only a few sorts of loss were searched, and “the by-product” is whatever leaves the layer. No other isomer of what leaves was searched.", "series": [{"series": "Selective deposition: a molecule's loss from a layer of EtOH [ethanol] on each surface, by H₂O [water]", "what_changes": "the surface"}, {"series": "Selective deposition: a molecule's loss from a layer of each inhibitor on amorphous HfO₂ with 6.7 OH per nm², by H₂O [water]", "what_changes": "the inhibitor"}, {"series": "Selective deposition: a molecule's loss from a layer of EtOH [ethanol] on amorphous HfO₂ with 6.7 OH per nm², by each co-reactant", "what_changes": "the co-reactant"}], "method": {"slab": "The slab was cut from a glass that the learned potential PET-MAD-S 1.6 quenched from the melt, and that r²SCAN+rVV10 relaxed to zero stress. Its lower part is held, and carries three split water molecules. That potential placed the water, and annealed the slab, and r²SCAN+rVV10 then chose among several forms. It carries a layer of C₂H₅O from EtOH, held by O–Hf bonds, in place of some of the face's OH (EtOH + OH* → C₂H₅O* + H₂O), with 7 in the cell, or 5.9 per nm². Learned potentials proposed that packing, and it's full by our own criterion. For each sort of loss up to three molecules were tried, from the half that the potential finds better held (or the nearest pairs, for a disulfide), and the easiest is given. A weaker one may go sooner, and the last ones later. For this record DFT relaxed all but the 49 held atoms of the slab's 147 (Hf₂₈C₁₄H₄₂O₆₃), in a periodic cell of 11.05 by 10.82 Å at 92° (1.19 nm²) that is 32.5 Å high.", "dft": "Plane-wave PAW DFT, with a cutoff of 540 eV (around which the plane waves fade out), the Γ point alone, Gaussian smearing of 0.01 eV and a dipole correction. Each gas is one molecule in a box, at the same cutoff. Structures were converged on r²SCAN+rVV10's own forces, to 0.03 eV/Å unless a doubt says otherwise, by our optimiser, in which a learned potential only chooses the next point. Each energy is then a single point with a search for lower electronic states, magnetic ones included. The values in HSE06-D3(BJ), optB88-vdW, rev-vdW-DF2 and ωB97M-V are such single points on r²SCAN+rVV10's structures, and not those methods' own minima or saddles.", "search_for_poses": "The bound state is the lowest unreacted one that the searches for reactions met, so only places near the reacting sites were tried.", "search_for_reactions": "The sorts of reaction were chosen by rule, from the molecule's groups and the face's sites. Each was searched with the potential PET-MAD (PET-MAD-S 1.6, learned from r²SCAN without spin), with D3(BJ) added, from many docked starts at a few sites of each kind, by climbing from half-made bonds and by driving them. DFT followed the likeliest paths of the likeliest sorts, going by their tops and by how firmly their products are held. A product is its own path's, and a lower one may lie at another site. A saddle has a negative curvature in DFT, and was followed down on both sides. No barrier was searched for between the gas, the bound state and a path's own start. A lower path, or another reaction altogether, may exist.", "warnings": "The optimiser's points go through the program's interface for dynamics, which can warn of a trajectory's energy whenever the search jumps to an unrelated structure. A real change of electronic state at a given structure shows against its single point, and is then listed as a doubt.", "states": "All of these are r²SCAN+rVV10's, unless a key names another method. An atom's number is its place in the cell, and a bonded neighbour is any atom within about 1.3 times the sum of the covalent radii, which at a saddle can be a mere contact. Energies count from the surface before the step, with any arriving gas far away. An imaginary wavenumber is from DFT's curvature along a direction that the optimiser's model gave, so its size is a lower limit. A slab's gap and edges are those of the whole thin slab at its k-points, surface states and underside included, so they aren't the material's own. Where a molecule has no bound empty level, its LUMO is a state of its box. The dipole is the whole cell's, and is positive where its positive end is on top. Lists of vibrations hold the other atoms still, and so can give a smaller imaginary one. Positions are those of the molecule and the atoms that hold it, with the vacuum along +z."}, "known_errors": ["This method's transition states missed our check against measurements: r²SCAN+rVV10 put 18 of 19, mostly of small molecules on silicon and metals, lower against the gas than experiments do, and was off by 0.38 eV on average (76% of their mean size, or 3.7 decades in a rate at 250 °C), and rev-vdW-DF2 by 0.30 eV (59%). A second check judged r²SCAN+rVV10's mean errors by pass marks that we fixed beforehand. Its measurements are mostly of small molecules, and its desorptions mostly of weakly bound ones, near 200 K. The 55 free-energy barriers to desorption from metals were 22% off, mostly too high, which passes, but is no better than guessing one value for all (rev-vdW-DF2 was 30% off, mostly too low, and misses). Without Au and Ag r²SCAN+rVV10's error is 32%, which would miss. The 31 on bare oxides and graphite were 18% off, which passes (rev-vdW-DF2 was 29% off, and misses). The 20 prefactors of desorption were 1.5 decades off, mostly too high, which only just passes, but is no better than guessing one value for all. The 16 free-energy barriers to a first reaction on metals were 26% off, mostly too low, which misses (rev-vdW-DF2 was 26% off, mostly too low, and misses). The 14 free-energy barriers to a layer's decomposition on metals were 51% off, mostly too high, which misses, and is no better than guessing one value for all (rev-vdW-DF2 was 50% off, and misses). The worst was four times too high, in a perfect layer that left its fragments no free site, and 3 more layers gave no value. The 10 chances that a precursor reacts at a collision were 4.2 decades off, too high in 8, which misses, and is no better than guessing one value for all (rev-vdW-DF2 was 4.0 decades off, too high in 8, and misses). About half of those references are our estimates from the dose that saturates a face, whereas the calculation is for its best site. The 12 chances that H₂ or CH₄ reacts at a collision with a metal were 1.6 decades off, too high in 12, which passes (rev-vdW-DF2 was 1.0 decades off, too high in 10, and passes). The 43 full layers' densities were 27% off, which misses. On metals the outcome was right for 42 of 43 molecules that react on heating, and 18 of 27 that leave whole, which misses. Another 5 of its slowest cases hadn't ended. No rate was checked for a precursor of Mo, Ru or Hf, on a native oxide, or for any precursor on a layer.", "Outside the rates, energies are electronic ones, extrapolated to no smearing, with no zero-point, thermal or entropy terms and no spin–orbit coupling. They hold for this slab and coverage, and the slab's size wasn't varied for this case.", "The layer is one small, perfect patch, and its neighbours' rearranging adds noise to every energy. A molecule beside a gap, a step or an earlier loss may go much sooner. One that has made further bonds to the face or to its neighbours, which this layer leaves out, may go much later.", "These are calculated steps on ideal slabs, and no forecast of whether or where a film grows, even where the methods agree. A rule that we built on such steps called 22 of 50 published cases of selective deposition rightly (44%), where always saying “no selectivity” gets 25."], "doubts": ["This is one patch of 1.2 nm² of one glass, whose sites differ from each other and from other patches'."], "binding": {"reference": "The binding counts from another form of the surface, 0.03 eV below the prepared one in r²SCAN+rVV10, which was met in this search, so that the surface's own rearrangement isn't taken for binding. “The surface alone” below is that form, whose levels and dipole can differ from the prepared one's.", "value": {"quantity": "adsorption energy, which is negative where it binds. With its sign turned it's the barrier to desorption, if none lies in the way of adsorption", "eV": {"r²SCAN+rVV10": -1.13, "HSE06-D3(BJ)": -0.98, "optB88-vdW": -1.06, "rev-vdW-DF2": -0.97, "ωB97M-V": -1.13}, "agreement": "The slab's 5 methods with dispersion agree on the sign, and span 0.16 eV, or 14% of r²SCAN+rVV10's value."}, "held_by": "1 bond between its O and the face's Hf and 2 hydrogen bonds between its H and the face's O", "shortest_distances_Å": {"its O to the face's Hf": 2.37, "its H to the face's O": 1.83}, "states": {"the surface alone": {"bonded_neighbours_Å": {"O68": "Hf81 2.03, Hf48 2.10, Hf64 2.18", "Hf71": "O142 1.99, O78 2.05, O70 2.11, O56 2.12, O61 2.15, O67 2.18"}, "bader_charges_e": {"O68": -1.36, "Hf71": 2.71}, "gap_eV": {"r²SCAN+rVV10": 4.37, "HSE06-D3(BJ)": 5.4}, "band_edges_from_the_vacuum_eV": {"r²SCAN+rVV10": {"highest_filled": -5.29, "lowest_empty": -0.92}, "HSE06-D3(BJ)": {"highest_filled": -5.98, "lowest_empty": -0.59}}, "dipole_e_Å": 0.77}, "the free molecule": {"bonded_neighbours_Å": {"O148": "H149 0.96, H150 0.96", "H150": "O148 0.96"}, "bader_charges_e": {"O148": -1.13, "H150": 0.57}, "homo_lumo_gap_eV": {"r²SCAN+rVV10": 7.22, "HSE06-D3(BJ)": 7.97}}, "the bound molecule": {"bonded_neighbours_Å": {"O68": "Hf81 2.07, Hf48 2.12, Hf64 2.23", "Hf71": "O142 1.98, O78 2.09, O56 2.13, O70 2.13, O67 2.23, O61 2.25, O148 2.37", "O148": "H149 0.97, H150 0.98, Hf71 2.37", "H150": "O148 0.98"}, "bader_charges_e": {"O68": -1.38, "Hf71": 2.75, "O148": -1.24, "H150": 0.63, "sum over the atoms from the gas": 0.0}, "gap_eV": {"r²SCAN+rVV10": 4.38, "HSE06-D3(BJ)": 5.45}, "dipole_e_Å": 0.74}}, "vibrations": {"method": "r²SCAN+rVV10, harmonic, with imaginary wavenumbers written as negative", "moving_atoms": "H2O3", "zero_point_energy_less_the_reactants_eV": 0.11, "wavenumbers_per_cm": [3666, 3371, 1648, 794, 752, 651, 576, 489, 461, 404, 357, 322, 276, 231, 185]}, "positions_Å": "Hf48 3.39 7.98 12.18; O56 6.79 6.86 13.45; O61 8.26 4.71 14.85; Hf64 2.24 10.10 14.76; O67 7.95 8.78 14.90; O68 3.07 8.09 14.27; O70 5.81 5.35 15.91; Hf71 7.40 6.70 15.48; O78 9.48 6.85 15.55; Hf81 1.89 6.79 15.36; O142 7.51 6.95 17.45; O148 5.45 8.02 15.74; H149 5.53 8.98 15.89; H150 4.69 7.92 15.12"}, "reactions": [{"sort": "the group's replacement by the co-reactant", "equation": "C₂H₅O* + H₂O → EtOH + OH*", "reacting_bonds": {"where_the_path's_search_began": "at a Hf atom bonded to six O, for the second molecule that was tried", "bonds_to_form": ["H149–O142", "O148–Hf71"], "bonds_to_break": ["O148–H149"], "bonds_free_to_break_or_stay": ["O142–Hf71"]}, "outcome": "One saddle was found on the path.", "reference": "Its energies count from another form of the surface, 0.03 eV below the prepared one in r²SCAN+rVV10.", "values": [{"quantity": "barrier, from the bound molecule to the highest saddle", "eV": {"r²SCAN+rVV10": 0.74, "HSE06-D3(BJ)": 0.75, "optB88-vdW": 0.73, "rev-vdW-DF2": 0.7, "ωB97M-V": 0.82}, "agreement": "The slab's 5 methods with dispersion span 0.12 eV, or 16% of r²SCAN+rVV10's value."}, {"quantity": "energy of the highest saddle, from the reactants apart", "eV": {"r²SCAN+rVV10": -0.39, "HSE06-D3(BJ)": -0.23, "optB88-vdW": -0.33, "rev-vdW-DF2": -0.26, "ωB97M-V": -0.32}, "agreement": "The slab's 5 methods with dispersion agree on the sign, and span 0.16 eV, or 41% of r²SCAN+rVV10's value."}, {"quantity": "reaction energy with all the products on the surface, from the reactants apart", "eV": {"r²SCAN+rVV10": -0.52, "HSE06-D3(BJ)": -0.38, "optB88-vdW": -0.47, "rev-vdW-DF2": -0.38, "ωB97M-V": -0.54}, "agreement": "The slab's 5 methods with dispersion agree on the sign, and span 0.16 eV, or 31% of r²SCAN+rVV10's value."}, {"quantity": "reaction energy with the by-product in the gas, from the reactants apart", "eV": {"r²SCAN+rVV10": 0.16, "HSE06-D3(BJ)": 0.21, "optB88-vdW": 0.26, "rev-vdW-DF2": 0.16, "ωB97M-V": 0.21}, "agreement": "The slab's 5 methods with dispersion agree on the sign, and span 0.10 eV, or 62% of r²SCAN+rVV10's value."}, {"quantity": "desorption energy of the by-product, which includes the surface's relaxation afterwards, with no barrier searched for", "eV": {"r²SCAN+rVV10": 0.68, "HSE06-D3(BJ)": 0.58, "optB88-vdW": 0.73, "rev-vdW-DF2": 0.54, "ωB97M-V": 0.75}, "agreement": "The slab's 5 methods with dispersion agree on the sign, and span 0.21 eV, or 31% of r²SCAN+rVV10's value."}], "states": [{"state": "the path's start", "is": "a minimum", "energy_eV": -1.13, "lengths_Å": {"H149–O142": 3.24, "O148–Hf71": 2.37, "O148–H149": 0.97, "O142–Hf71": 1.98}, "bonded_neighbours_Å": {"Hf71": "O142 1.98, O78 2.09, O56 2.13, O70 2.13, O67 2.23, O61 2.25, O148 2.37", "O142": "C141 1.40, Hf71 1.98", "O148": "H149 0.97, H150 0.98, Hf71 2.37", "H149": "O148 0.97"}, "bader_charges_e": {"Hf71": 2.75, "O142": -1.24, "O148": -1.24, "H149": 0.61, "sum over the atoms from the gas": 0.0}, "gap_eV": {"r²SCAN+rVV10": 4.38, "HSE06-D3(BJ)": 5.45}, "dipole_e_Å": 0.74}, {"state": "the saddle", "is": "a saddle", "energy_eV": -0.39, "lengths_Å": {"H149–O142": 1.15, "O148–Hf71": 2.22, "O148–H149": 1.29, "O142–Hf71": 2.21}, "angles_deg": {"O148–H149–O142": 143, "Hf71–O142–H149": 78, "H149–O148–Hf71": 75, "O142–Hf71–O148": 63}, "imaginary_wavenumber_per_cm": 707, "bonded_neighbours_Å": {"Hf71": "O56 2.03, O78 2.08, O70 2.14, O61 2.21, O142 2.21, O148 2.22, O67 2.24, H149 2.26", "O142": "H149 1.15, C141 1.41, Hf71 2.21", "O148": "H150 0.96, Hf71 2.22", "H149": "O142 1.15, Hf71 2.26"}, "bader_charges_e": {"Hf71": 2.75, "O142": -1.24, "O148": -1.25, "H149": 0.62}, "gap_eV": {"r²SCAN+rVV10": 4.37, "HSE06-D3(BJ)": 5.33}, "dipole_e_Å": 0.81}, {"state": "the path's end", "is": "a minimum", "energy_eV": -0.52, "lengths_Å": {"H149–O142": 0.98, "O148–Hf71": 2.08, "O148–H149": 1.83, "O142–Hf71": 2.34}, "bonded_neighbours_Å": {"Hf71": "O56 2.02, O148 2.08, O78 2.10, O70 2.15, O67 2.24, O61 2.27, O142 2.34", "O142": "H149 0.98, C141 1.44, Hf71 2.34", "O148": "H150 0.96, Hf71 2.08", "H149": "O142 0.98"}, "bader_charges_e": {"Hf71": 2.74, "O142": -1.2, "O148": -1.27, "H149": 0.62}, "gap_eV": {"r²SCAN+rVV10": 4.36, "HSE06-D3(BJ)": 5.18}, "dipole_e_Å": 0.91}, {"state": "the surface after the step", "is": "a minimum", "lengths_Å": {"O148–Hf71": 2.0}, "bonded_neighbours_Å": {"Hf71": "O148 2.00, O78 2.05, O56 2.10, O70 2.11, O61 2.15, O67 2.18", "O148": "H150 0.96, Hf71 2.00"}, "bader_charges_e": {"Hf71": 2.72, "O148": -1.24}, "gap_eV": {"r²SCAN+rVV10": 4.35, "HSE06-D3(BJ)": 5.35}, "band_edges_from_the_vacuum_eV": {"r²SCAN+rVV10": {"highest_filled": -5.29, "lowest_empty": -0.94}, "HSE06-D3(BJ)": {"highest_filled": -5.99, "lowest_empty": -0.64}}, "dipole_e_Å": 0.77}, {"state": "the leaving gas", "is": "a molecule of C₂H₆O", "lengths_Å": {"H149–O142": 0.96}, "bonded_neighbours_Å": {"O142": "H149 0.96, C141 1.43", "H149": "O142 0.96"}, "bader_charges_e": {"O142": -1.11, "H149": 0.56}, "homo_lumo_gap_eV": {"r²SCAN+rVV10": 6.35, "HSE06-D3(BJ)": 6.97}}], "vibrations_at_its_top": {"method": "r²SCAN+rVV10, harmonic, with imaginary wavenumbers written as negative", "moving_atoms": "C2H7HfO2", "zero_point_energy_less_the_reactants_eV": 0.0, "wavenumbers_per_cm": [3785, 3106, 3097, 3018, 2999, 2959, 1886, 1501, 1481, 1470, 1399, 1376, 1305, 1248, 1170, 1129, 1085, 934, 811, 740, 668, 546, 456, 376, 343, 274, 234, 202, 183, 172, 143, 129, 111, 100, 77, -708]}, "positions_Å": {"the saddle": "Hf71 7.39 6.64 15.39; C140 9.34 6.06 18.86; C141 8.47 7.25 18.50; O142 7.47 6.85 17.59; H143 9.90 5.72 17.99; H144 8.72 5.24 19.23; H145 10.05 6.33 19.64; H146 7.99 7.66 19.39; H147 9.10 8.04 18.06; O148 5.73 7.75 16.36; H149 6.56 7.49 17.32; H150 5.59 8.68 16.16", "the surface after the step": "O56 6.76 6.87 13.46; O61 8.30 4.71 14.84; O67 7.89 8.73 14.93; O70 5.78 5.53 15.83; Hf71 7.52 6.63 15.41; O78 9.55 6.84 15.61; O148 7.25 7.01 17.36; H150 7.97 7.44 17.82"}}], "rates": {"about": "Rates are by transition-state theory, from each named method's energies on r²SCAN+rVV10's structures, with a value for each temperature. The spread is the range of the methods' logarithms. rev-vdW-DF2 and optB88-vdW are close kin, so their agreement shows little. Gases are ideal, with their translation, rigid rotation, symmetry number and spin. Calculated vibrations are r²SCAN+rVV10's harmonic ones, of the whole molecule and of the surface's light atoms that it engages. A small imaginary one counts as real, and any under 50 cm⁻¹ is raised to that. Every site is taken to cover 0.2 nm², to match the calculated one, to ignore its neighbours and to trap each molecule that strikes it while it's empty. Desorption follows from that by detailed balance. “At once” marks a constant over kT/h, about 10¹³ s⁻¹, where this theory fails and no spread is given. A reaction's rate is how fast an unreacted site is converted for good, if that were its only reaction. A layer's group that leaves as a molecule counts as lost only once it's in the gas. The rate includes the wait for a molecule, so it can't exceed the collisions, and methods that all reach that limit may still differ on the barrier. Tunnelling, other conformers and a weakly bound molecule's free gliding are left out, so the spread isn't the whole error. These are single steps on an ideal face, and not rates of growth.", "celsius": [150, 250, 350, 450], "gas_pressure_Pa": 10, "log10_collisions_with_a_site_per_second": [4.8, 4.7, 4.7, 4.7], "the_whole_molecule": {"vibrations": "calculated", "entropy_of_adsorption_J_per_mol_K_at_250_C_and_1_bar": -154, "desorption": {"log10_prefactor_per_second_at_250_C": 16.6, "arrhenius_activation_energy_eV_at_250_C": {"r²SCAN+rVV10": 1.02, "rev-vdW-DF2": 0.86, "optB88-vdW": 0.96, "HSE06-D3(BJ)": 0.87, "ωB97M-V": 1.03}, "log10_rate_constant_per_second": {"r²SCAN+rVV10": [4.4, 6.7, 8.3, 9.4], "rev-vdW-DF2": [6.3, 8.3, 9.6, 10.5], "optB88-vdW": [5.1, 7.3, 8.8, 9.8], "HSE06-D3(BJ)": [6.1, 8.2, 9.5, 10.4], "ωB97M-V": [4.3, 6.7, 8.2, 9.4], "spread": [2.0, 1.6, 1.4, 1.1]}}, "log10_share_of_sites_taken_if_it_did_not_react": {"r²SCAN+rVV10": [-0.1, -2.0, -3.6, -4.8], "rev-vdW-DF2": [-1.5, -3.5, -4.9, -5.9], "optB88-vdW": [-0.5, -2.6, -4.1, -5.2], "HSE06-D3(BJ)": [-1.4, -3.4, -4.8, -5.8], "ωB97M-V": [-0.1, -1.9, -3.5, -4.7], "spread": [1.4, 1.6, 1.4, 1.2]}}, "reactions": [{"equation": "C₂H₅O* + H₂O → EtOH + OH*", "vibrations": "calculated", "over_its_transition_state_from_the_bound_molecule": {"log10_prefactor_per_second_at_250_C": 13.0, "arrhenius_activation_energy_eV_at_250_C": {"r²SCAN+rVV10": 0.64, "rev-vdW-DF2": 0.61, "optB88-vdW": 0.64, "HSE06-D3(BJ)": 0.65, "ωB97M-V": 0.72}, "log10_rate_constant_per_second": {"r²SCAN+rVV10": [5.3, 6.8, 7.8, 8.5], "rev-vdW-DF2": [5.7, 7.1, 8.1, 8.7], "optB88-vdW": [5.4, 6.8, 7.8, 8.5], "HSE06-D3(BJ)": [5.2, 6.7, 7.7, 8.4], "ωB97M-V": [4.3, 6.0, 7.1, 7.9], "spread": [1.4, 1.1, 1.0, 0.8]}}, "log10_reverse_rate_constant_per_second": {"r²SCAN+rVV10": [12.1, 12.1, 12.2, 12.2], "rev-vdW-DF2": [12.3, 12.3, 12.4, 12.4], "optB88-vdW": [12.0, 12.1, 12.1, 12.2], "HSE06-D3(BJ)": [11.9, 12.0, 12.1, 12.1], "ωB97M-V": [10.9, 11.2, 11.4, 11.6], "spread": [1.4, 1.1, 1.0, 0.8]}, "desorption_of_its_by_product": {"log10_prefactor_per_second_at_250_C": 17.5, "arrhenius_activation_energy_eV_at_250_C": {"r²SCAN+rVV10": 0.57, "optB88-vdW": 0.62, "HSE06-D3(BJ)": 0.48, "ωB97M-V": 0.64}, "log10_rate_constant_per_second": {"r²SCAN+rVV10": [10.6, 11.9, 12.8, "at once"], "rev-vdW-DF2": [12.4, "at once", "at once", "at once"], "optB88-vdW": [10.0, 11.5, 12.4, 13.1], "HSE06-D3(BJ)": [11.8, 12.9, "at once", "at once"], "ωB97M-V": [9.8, 11.3, 12.3, 13.0], "spread": [2.6, null, null, null]}}, "log10_chance_that_a_colliding_molecule_reacts_before_it_leaves": {"r²SCAN+rVV10": [-0.7, -0.5, -0.7, -1.0], "rev-vdW-DF2": [-0.9, -1.2, -1.5, -1.8], "optB88-vdW": [-1.7, -1.2, -1.2, -1.4], "HSE06-D3(BJ)": [-1.4, -1.6, -1.8, -2.0], "ωB97M-V": [-1.1, -1.0, -1.2, -1.5], "spread": [1.0, 1.1, 1.1, 1.0]}, "log10_rate_per_site_per_second": {"r²SCAN+rVV10": [3.7, 4.2, 4.0, 3.7], "rev-vdW-DF2": [3.9, 3.5, 3.1, 2.9], "optB88-vdW": [2.9, 3.5, 3.5, 3.3], "HSE06-D3(BJ)": [3.4, 3.2, 2.9, 2.6], "ωB97M-V": [3.1, 3.8, 3.5, 3.2], "spread": [1.0, 1.0, 1.1, 1.1]}}]}, "run_times": ["r²SCAN+rVV10 relaxation, with the learned potential PET-MAD choosing the steps, 6 runs (141 to 150 atoms): 67 to 245 s each on 16 vCPUs (AMD EPYC, Intel Xeon).", "r²SCAN+rVV10 single point, with a search for lower electronic states, 9 runs (141 to 150 atoms): 148 to 242 s each on 16 vCPUs (AMD EPYC, Intel Xeon).", "r²SCAN+rVV10 relaxation of a molecule in the DFT code, with the learned potential PET-MAD choosing the steps, 2 runs (3 to 9 atoms): 14 to 32 s each on 8 vCPUs (AMD EPYC, Intel Xeon).", "r²SCAN+rVV10 single point of a molecule in the DFT code, with a search for lower electronic states, 2 runs (3 to 9 atoms): 15 to 36 s each on 8 vCPUs (AMD EPYC, Intel Xeon).", "search for the step's paths with the learned potential PET-MAD and D3(BJ) (150 atoms): 3,869 s on 32 vCPUs (Intel Xeon).", "r²SCAN+rVV10 search for saddles and their ends in the DFT code, with the learned potential PET-MAD choosing the steps (150 atoms): 800 s on 16 vCPUs (AMD EPYC).", "anneals by molecular dynamics, and relaxations with a learned potential, and not DFT (141 atoms): 60 s on one shared H100.", "rev-vdW-DF2 single point of a molecule in the DFT code, with a search for lower electronic states, 2 runs (3 to 9 atoms): 9 to 28 s each on 8 vCPUs (AMD EPYC).", "optB88-vdW single point of a molecule in the DFT code, with a search for lower electronic states, 2 runs (3 to 9 atoms): 16 to 31 s each on 8 vCPUs (AMD EPYC).", "HSE06-D3(BJ) single point of a molecule in the DFT code, with a search for lower electronic states, 2 runs (3 to 9 atoms): 10 to 34 s each on 8 vCPUs (AMD EPYC, Intel Xeon).", "ωB97M-V single point of a molecule in the DFT code, with a search for lower electronic states, 2 runs (3 to 9 atoms): 44 to 91 s each on 8 vCPUs (AMD EPYC, Intel Xeon).", "rev-vdW-DF2 single point, with a search for lower electronic states (147 atoms): 98 s on 16 vCPUs (AMD EPYC).", "optB88-vdW single point, with a search for lower electronic states (147 atoms): 123 s on 16 vCPUs (AMD EPYC).", "HSE06-D3(BJ) single point, with a search for lower electronic states (147 atoms): 20 s on one H200.", "ωB97M-V single point, with a search for lower electronic states (147 atoms): 49 s on one H200.", "rev-vdW-DF2 single points on 4 structures in the DFT code, with a search for lower electronic states (150 atoms): 428 s on 16 vCPUs (Intel Xeon).", "optB88-vdW single points on 4 structures in the DFT code, with a search for lower electronic states (150 atoms): 289 s on 16 vCPUs (AMD EPYC).", "HSE06-D3(BJ) single points on 4 structures in the DFT code, with a search for lower electronic states (150 atoms): 103 s on one H200.", "ωB97M-V single points on 4 structures in the DFT code, with a search for lower electronic states (150 atoms): 183 s on one H200.", "r²SCAN+rVV10 force constants by finite differences in the DFT code, 7 runs (141 to 150 atoms): 216 to 1,500 s each on 16 vCPUs (AMD EPYC, Intel Xeon).", "r²SCAN+rVV10 force constants by finite differences in the DFT code, 2 runs (3 to 9 atoms): 57 to 281 s each on 8 vCPUs (AMD EPYC)."]}